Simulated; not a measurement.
{"formula": "TaNb2Te2Se4", "space_group": "P3m1", "property": "band gap", "method": {"name": "HSE06, without phonons or spin–orbit coupling", "program": "dft", "known_error": "In our tests HSE06 left no gap in two magnets that are measured to have one of about 1 eV or more."}, "notes": ["The calculation keeps the crystal's symmetry, so it could miss a gap that needs orbitals or charges to order, or atoms to pair.", "Spin–orbit coupling, which is left out, can open a gap in a partly filled 4d or 5d shell.", "An atomic sphere holds only a third to three quarters of a 4d or 5d ion's spin.", "The remaining notes are on the crystal's structure and ground state.", "r²SCAN+rVV10 can give a metal moments that are too large, or that the real one lacks, and can choose the wrong order."], "caution": "The crystal's structure or ground state is in some doubt; see the notes after the results.", "structure": {"cell": {"a": 3.537, "c": 20.641}, "sites": [["Ta", "1a", 0, 0, 0], ["Nb", "1a", 0, 0, 0.3591], ["Nb", "1b", "1/3", "2/3", 0.6707], ["Te", "1b", "1/3", "2/3", 0.091], ["Te", "1b", "1/3", "2/3", 0.9092], ["Se", "1a", 0, 0, 0.591], ["Se", "1a", 0, 0, 0.7507], ["Se", "1b", "1/3", "2/3", 0.2791], ["Se", "1b", "1/3", "2/3", 0.4388]], "relaxed_in": "r²SCAN+rVV10", "starting_structure": "a calculated one from the Alexandria database"}, "values": {"band_gap_eV": 0.0, "sizes_of_the_largest_moments_within_atomic_spheres_μB": {"Nb": 0.62, "Ta": 0.39}}, "ground_state": {"method": "r²SCAN+rVV10", "program": "dft", "energy_above_hull_meV_per_atom": 61, "band_gap_eV": 0.0, "band_gap_with_spin_orbit_eV": 0.0, "magnetic_order": "antiferromagnetic", "kind_of_order_is_decided_in_this_method": false}, "notes_on_the_results": {"notes": ["The remaining notes are on the crystal's structure and ground state.", "The magnetic order is undecided, since the lowest states are too close to rank with confidence.", "Spin–orbit coupling takes the ground state's density of states at the Fermi level from 0.43 to 0.55 per eV per atom."]}, "run_times": {"this_property": ["HSE06 single point with band energies, 2 runs (18 atoms, 64 k-points, bands at 5 k-points, spin-polarised): 3.0 min each on 32 vCPUs (AMD EPYC).", "PBEsol+U single point, 6 runs (18 atoms, 16 k-points, spin-polarised): 13 to 53 s each on 4 vCPUs (AMD EPYC), summing to 3.4 min.", "PBEsol+U search for the lowest filling of the orbitals (18 atoms, 16 k-points, spin-polarised, light settings): 7.2 min on 4 vCPUs (AMD EPYC).", "Together these used 3.9 vCPU-hours."]}}